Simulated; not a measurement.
{"formula": "Ga2AlTe3", "space_group": "C2/m", "property": "Seebeck coefficient against doping and temperature", "of": {"carriers": "electrons"}, "method": {"name": "Boltzmann equation at a constant relaxation time, on HSE06's bands with spin–orbit coupling, as our own script fitted them to its levels and r²SCAN's", "program": "The DFT code and BoltzTraP2 26.3.1", "known_error": "In our only tests with gaps over 1 eV in r²SCAN, on three oxides and TiCoSb, whose gaps reach 2.2 eV, it fell short of all 14 measured coefficients, typically by a third. Our checks add no k-points between the lines that a note describes, so a value can occasionally be off by several times what they show, above all where many bands cross near an edge, as in a supercell."}, "notes": ["Each mass is that of one parabolic band with as many electrons and the same conductivity or Seebeck coefficient.", "The values without an axis are for grains of all orientations side by side. In so low a symmetry the axes are the conductivity's principal ones, which are found anew at each doping and temperature.", "While one sign of carrier conducts, the coefficient depends on how the relaxation time changes with energy, and not on its length. The second set of values has scattering in proportion to the density of states, which in doped crystals missed measurements by more, nearly always falling short, and sometimes had the wrong sign.", "Doping only moves the Fermi level in the static crystal's bands, which is crude at 10²¹ per cm³. Phonon drag and polarons are left out, and whether the crystal can be so doped or so heated isn't calculated.", "The remaining notes are on the crystal's structure and ground state.", "The gap in r²SCAN+rVV10 is typically 20 to 30% too narrow, by our tests."], "caution": "Some of these results are doubtful; see the notes after them.", "structure": {"cell": {"a": 17.788, "b": 4.083, "c": 10.621, "beta": 106.38}, "sites": [["Ga", "4i", 0.0637, 0, 0.081], ["Ga", "4i", 0.2614, 0, 0.6909], ["Al", "4i", 0.3658, 0, 0.5793], ["Te", "4i", 0.0401, 0, 0.3223], ["Te", "4i", 0.3384, 0, 0.3226], ["Te", "4i", 0.345, 0, 0.9446]], "relaxed_in": "r²SCAN+rVV10", "starting_structure": "a calculated one from the Open Quantum Materials Database"}, "values": {"net_doping_per_cm3": [1e+18, 1e+19, 1e+20, 1e+21], "seebeck_coefficient_microvolt_per_K": {"300 K": [-501, -311, -154, -59], "600 K": [-637, -440, -254, -112], "900 K": [-710, -512, -318, -151]}, "seebeck_coefficient_with_scattering_by_density_of_states_microvolt_per_K": {"300 K": [-371, -184, -61, -19], "600 K": [-517, -322, -150, -53], "900 K": [-603, -406, -219, -86]}, "seebeck_coefficient_by_axis_microvolt_per_K": {"best conducting": {"300 K": [-494, -304, -150, -60], "600 K": [-635, -438, -254, -115], "900 K": [-711, -514, -321, -155]}, "second": {"300 K": [-523, -331, -166, -52], "600 K": [-643, -445, -255, -99], "900 K": [-702, -504, -309, -133]}, "third": {"300 K": [-482, -292, -140, -70], "600 K": [-630, -434, -253, -132], "900 K": [-721, -523, -332, -173]}}, "conductivity_over_relaxation_time_1e18_per_ohm_m_s": {"300 K": [0.068, 0.66, 5.5, 38], "600 K": [0.049, 0.49, 4.6, 37], "900 K": [0.042, 0.42, 4.1, 36]}, "conductivity_over_relaxation_time_by_axis_1e18_per_ohm_m_s": {"best conducting": {"300 K": [0.096, 0.92, 7.3, 51], "600 K": [0.066, 0.66, 6.2, 50], "900 K": [0.056, 0.56, 5.5, 49]}, "second": {"300 K": [0.067, 0.66, 6.1, 45], "600 K": [0.054, 0.54, 5.2, 41], "900 K": [0.046, 0.46, 4.5, 38]}, "third": {"300 K": [0.042, 0.4, 3.0, 19], "600 K": [0.027, 0.27, 2.4, 20], "900 K": [0.023, 0.23, 2.2, 21]}}, "undoped_seebeck_coefficient_microvolt_per_K": {"900 K": -135}, "undoped_seebeck_coefficient_with_scattering_by_density_of_states_microvolt_per_K": {"900 K": 220}, "undoped_seebeck_coefficient_by_axis_microvolt_per_K": {"best conducting": {"900 K": -351}, "second": {"900 K": 543}, "third": {"900 K": -878}}, "undoped_conductivity_over_relaxation_time_1e18_per_ohm_m_s": {"900 K": 8.3e-05}, "undoped_conductivity_over_relaxation_time_by_axis_1e18_per_ohm_m_s": {"best conducting": {"900 K": 9.7e-05}, "second": {"900 K": 9.5e-05}, "third": {"900 K": 5.8e-05}}, "undoped_carriers_of_each_sign_per_cm3": {"900 K": 1100000000000000.0}, "fermi_level_above_the_conduction_band_bottom_eV": {"300 K": [-0.07, -0.01, 0.06, 0.22], "600 K": [-0.23, -0.11, 0.01, 0.2], "900 K": [-0.42, -0.24, -0.06, 0.17]}, "conductivity_mass_in_electron_masses": {"300 K": [0.41, 0.43, 0.52, 0.74], "600 K": [0.57, 0.58, 0.61, 0.75], "900 K": [0.67, 0.68, 0.69, 0.79]}, "seebeck_mass_in_electron_masses": {"300 K": [1.1, 1.1, 1.4, 2.0], "600 K": [1.5, 1.5, 1.6, 2.1], "900 K": [1.8, 1.8, 1.8, 2.0]}, "highest_power_factor_over_relaxation_time_1e10_W_per_m_K2_s": {"300 K": 14, "600 K": 47, "900 K": 81}, "doping_at_that_power_factor_per_cm3": {"300 K": 2e+20, "600 K": 1e+21, "900 K": 1e+21}, "seebeck_coefficient_at_that_power_factor_microvolt_per_K": {"300 K": -111, "600 K": -112, "900 K": -151}, "gap_of_these_bands_eV": 1.87}, "ground_state": {"method": "r²SCAN+rVV10", "program": "dft", "energy_above_hull_meV_per_atom": 0, "magnetic_order": "none"}, "notes_on_the_results": {"notes": ["The bands are r²SCAN's, corrected by a fit to HSE06's own levels at 36 k-points. Near the edges the fit misses a point that is left out of it by about 7 meV, on average.", "The bands have a gap of 1.87 eV, against a gap of 1.54 eV in r²SCAN with spin–orbit coupling.", "Within 0.3 eV of their bottom, the conduction bands have minima at a point near k = (0.63, 0, 0.25) (2 valleys), at a point near k = (0.99, 0.47, −0.5) (2 valleys, 0.03 eV higher), at a point near k = (0, 0.33, 0.5) (2 valleys, 0.11 eV higher), at a point near k = (0.79, 0, −0.56) (2 valleys, 0.20 eV higher) and further off at other points. Here k is in the reciprocal axes of the conventional cell. Valleys with a barrier of under 15 meV between them count as one. Where two bands cross, the interpolation can make the crossing look like a valley.", "The sums count the calculated bands' states within 1.2 eV of the band edges, with BoltzTraP2's limit on the Fermi function's argument (fd._FD_XMAX) set to 60. For the second set, our script finds the mean squared velocity at each energy in bins of 0.005 meV, on up to eight randomly shifted k-meshes.", "BoltzTraP2 interpolated the bands from 1,184 k-points that symmetry leaves distinct, and misses further points near the edges by about 1 meV. The crystal's lattice planes lie up to 10.2 Å apart, so each k-point near a band edge was put on a line of 12 across the zone, at right angles to those planes. As a check, the sums were repeated with lines of half as many, and with a Fourier series that is smoother from one line to the next, each time with other random shifts. That changes the given tables of Seebeck coefficients and conductivities by 1% or less, with a coefficient's size taken as at least 86 μV/K and at most 500.", "The undoped values hang on the gap, and the coefficient above all on the assumption that electrons and holes have the same relaxation time. At 900 K the two sets disagree even in its sign, so the bands alone don't settle it. At 900 K they hold only for a perfect crystal, since a real one's defects can outnumber so few carriers. At 300 and 600 K so few carriers cross the gap that they aren't given.", "The highest power factor is sought among the dopings of 10¹⁷ to 10²¹ per cm³ that give the coefficient the carriers' own sign, and leave the Fermi level within 0.5 eV of the gap. At 600 and 900 K it is still rising at one of those limits."]}, "run_times": {"this_property": ["r²SCAN single point, 2 runs (12 atoms): 13 s (36 k-points) and 24 s (120 k-points) on 4 vCPUs (AMD EPYC).", "r²SCAN single point with band energies, 2 runs (12 atoms, 36 k-points): 11 s (bands at 64 k-points) and 16 s (bands at 50 k-points) on 16 vCPUs.", "r²SCAN single point with band energies, 2 runs (12 atoms, 36 k-points): 14 s (bands at 11 k-points) and 22 s (bands at 25 k-points) on 4 vCPUs (AMD EPYC).", "r²SCAN+SOC single point with band energies, 10 runs (12 atoms, 36 k-points): from 9 s (bands at 6 k-points) to 82 s (bands at 67 k-points) on 16 vCPUs, summing to 6.9 min.", "Gaussian-process model of a hybrid's correction to the bands, 3 runs: 3 s each on 4 vCPUs (AMD EPYC), summing to 9 s.", "HSE06+SOC single point with band energies, 3 runs (12 atoms, 15 k-points, light settings): from 1.8 min (bands at 9 k-points) to 4.3 min (bands at 12 k-points) on 32 vCPUs (Intel Xeon), summing to 8.1 min.", "r²SCAN+SOC single point with band energies, 8 runs (12 atoms, 36 k-points): from 81 s to 2.1 min (both of those: bands at 90 k-points) on 16 vCPUs (Intel Xeon), summing to 14 min.", "BoltzTraP2, band interpolation and Boltzmann transport, 3 runs (12 atoms, 11 bands): from 26 s to 58 s (both of those: 1,184 irreducible k-points) on 4 vCPUs (AMD EPYC), summing to 2.2 min.", "BoltzTraP2, band interpolation and search for valleys (12 atoms, 11 bands, 469 irreducible k-points): 18 s on 4 vCPUs (AMD EPYC).", "Together these used 10 vCPU-hours."]}}